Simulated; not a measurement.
{"formula": "KLaTiO4", "space_group": "P4/nmm", "property": "infrared spectrum", "method": {"name": "r²SCAN, from the harmonic vibrations at Γ and the Born charges", "program": "dft", "known_error": "In our tests of r²SCAN on 200 measured infrared and Raman lines of 41 crystals, half of the frequencies were within 1.6% and nine in ten within 7%, soft ones worst, but no intensity was compared with a measurement."}, "notes": ["By symmetry, the optical modes are 6A1g + B1g + 7Eg, seen in Raman spectra alone; 5A2u + 6Eu, seen in infrared spectra alone; and B2u, seen in neither.", "Only a few kinds of bond are examined in naming a mode's motion, so it may also stretch others.", "The lines are at their harmonic, transverse frequencies. Stability away from Γ wasn't calculated. Intensities are areas, averaged over directions and for a mole of the formula as it's written. A relative one has the largest as 100, and is null where symmetry forbids the line. Brackets give the direction of the field that is absorbed. Only the main shares of the kinetic energy are given.", "The remaining notes are on the crystal's structure and ground state.", "The gap in r²SCAN is typically 20 to 30% too narrow, by our tests."], "values": {"infrared_active_lines": 11, "strongest_line_cm-1": 307, "its_intensity_km_per_mol": 2817, "total_intensity_km_per_mol": 7385, "highest_polar_longitudinal_frequency_cm-1": 887, "lines": [{"frequency_cm-1": 61, "symmetry": "Eg", "relative_intensity": null, "raman_active": true, "kinetic_energy": "La 59%, Ti 15%"}, {"frequency_cm-1": 100, "symmetry": "Eu (⊥ c)", "relative_intensity": 1, "raman_active": false, "kinetic_energy": "K 45%, La 40%"}, {"frequency_cm-1": 108, "symmetry": "Eg", "relative_intensity": null, "raman_active": true, "kinetic_energy": "K 43%, La 30%, O 16%"}, {"frequency_cm-1": 118, "symmetry": "A2u (∥ c)", "relative_intensity": 4, "raman_active": false, "kinetic_energy": "K 77%"}, {"frequency_cm-1": 129, "symmetry": "A1g", "relative_intensity": null, "raman_active": true, "kinetic_energy": "Ti 32%, O 25%, K 22%"}, {"frequency_cm-1": 145, "symmetry": "Eu (⊥ c)", "relative_intensity": 43, "raman_active": false, "kinetic_energy": "O 73%, K 21%"}, {"frequency_cm-1": 162, "symmetry": "A1g", "relative_intensity": null, "raman_active": true, "kinetic_energy": "K 77%"}, {"frequency_cm-1": 174, "symmetry": "Eg", "relative_intensity": null, "raman_active": true, "kinetic_energy": "O 42%, K 37%, Ti 19%"}, {"frequency_cm-1": 194, "symmetry": "A2u (∥ c)", "relative_intensity": 4, "raman_active": false, "kinetic_energy": "Ti 40%, O 28%, La 25%"}, {"frequency_cm-1": 205, "symmetry": "Eu (⊥ c)", "relative_intensity": 3, "raman_active": false, "kinetic_energy": "Ti 43%, O 35%, K 16%"}, {"frequency_cm-1": 225, "symmetry": "A1g", "relative_intensity": null, "raman_active": true, "kinetic_energy": "La 66%, Ti 24%"}, {"frequency_cm-1": 241, "symmetry": "Eg", "relative_intensity": null, "raman_active": true, "kinetic_energy": "O 66%, Ti 25%"}, {"frequency_cm-1": 285, "symmetry": "Eu (⊥ c)", "relative_intensity": 9, "raman_active": false, "kinetic_energy": "O 94%"}, {"frequency_cm-1": 290, "symmetry": "Eg", "relative_intensity": null, "raman_active": true, "kinetic_energy": "O 93%"}, {"frequency_cm-1": 306, "symmetry": "B1g", "relative_intensity": null, "raman_active": true, "kinetic_energy": "O 100%"}, {"frequency_cm-1": 307, "symmetry": "B2u", "relative_intensity": null, "raman_active": false, "kinetic_energy": "O 100%"}, {"frequency_cm-1": 307, "symmetry": "Eu (⊥ c)", "relative_intensity": 100, "raman_active": false, "kinetic_energy": "O 66%, Ti 33%"}, {"frequency_cm-1": 310, "symmetry": "Eg", "relative_intensity": null, "raman_active": true, "kinetic_energy": "O 70%, Ti 28%"}, {"frequency_cm-1": 397, "symmetry": "A1g", "relative_intensity": null, "raman_active": true, "kinetic_energy": "O 98%"}, {"frequency_cm-1": 451, "symmetry": "A2u (∥ c)", "relative_intensity": 29, "raman_active": false, "kinetic_energy": "O 71%, Ti 16%"}, {"frequency_cm-1": 507, "symmetry": "A1g", "relative_intensity": null, "raman_active": true, "kinetic_energy": "O 88%"}, {"frequency_cm-1": 518, "symmetry": "A2u (∥ c)", "relative_intensity": 3, "raman_active": false, "kinetic_energy": "O 95%"}, {"frequency_cm-1": 547, "symmetry": "Eu (⊥ c)", "relative_intensity": 41, "raman_active": false, "kinetic_energy": "O 98%", "motion": "stretches Ti–O"}, {"frequency_cm-1": 547, "symmetry": "Eg", "relative_intensity": null, "raman_active": true, "kinetic_energy": "O 98%", "motion": "stretches Ti–O"}, {"frequency_cm-1": 815, "symmetry": "A2u (∥ c)", "relative_intensity": 25, "raman_active": false, "kinetic_energy": "O 75%, Ti 24%", "motion": "stretches Ti–O"}, {"frequency_cm-1": 880, "symmetry": "A1g", "relative_intensity": null, "raman_active": true, "kinetic_energy": "O 73%, Ti 27%", "motion": "stretches Ti–O"}]}, "structure": {"origin_choice": 2, "cell": {"a": 3.834, "c": 13.51}, "sites": [["K", "2c", 0.25, 0.25, 0.0928], ["La", "2c", 0.25, 0.25, 0.3947], ["Ti", "2c", 0.25, 0.25, 0.7592], ["O", "2c", 0.25, 0.25, 0.5688], ["O", "2c", 0.25, 0.25, 0.888], ["O", "4f", 0.75, 0.25, 0.2718]], "relaxed_in": "r²SCAN", "starting_structure": "a measured one from the Crystallography Open Database"}, "ground_state": {"method": "r²SCAN", "program": "dft", "energy_above_hull_meV_per_atom": 0, "magnetic_order": "none"}, "notes_on_the_results": {"notes": ["The Born charges, as means over directions and each element's atoms, are 1.28 for K, 3.70 for La, 4.96 for Ti and −2.49 for O. A line's dipole needn't follow from the mean Born charges, since their principal values run from 3.83 to 5.53 for Ti and from −4.56 to −1.29 for O."]}, "run_times": {"this_property": ["r²SCAN DFPT Γ-point phonons, permittivity and Born charges with their ground state (14 atoms, 50 k-points, further k-points of its own for the field's response): 21 s on 16 vCPUs (AMD EPYC)."]}}